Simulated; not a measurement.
{"formula": "Ge3SiO8", "space_group": "P3_221", "property": "infrared spectrum", "method": {"name": "r²SCAN, from the harmonic vibrations at Γ and the Born charges", "program": "dft", "known_error": "In our tests of r²SCAN on 200 measured infrared and Raman lines of 41 crystals, half of the frequencies were within 1.6% and nine in ten within 7%, soft ones worst, but no intensity was compared with a measurement."}, "notes": ["By symmetry, the optical modes are 17A1, seen in Raman spectra alone; 18A2, seen in infrared spectra alone; and 35E, seen in both Raman and infrared spectra.", "Only a few kinds of bond are examined in naming a mode's motion, so it may also stretch others.", "The lines are at their harmonic, transverse frequencies. Stability away from Γ wasn't calculated. Intensities are areas, averaged over directions and for a mole of the formula as it's written. A relative one has the largest as 100, and is null where symmetry forbids the line. Brackets give the direction of the field that is absorbed. Only the main shares of the kinetic energy are given.", "The remaining notes are on the crystal's structure and ground state.", "The gap in r²SCAN is typically 20 to 30% too narrow, by our tests."], "structure": {"cell": {"a": 9.944, "c": 5.6}, "sites": [["Ge", "3a", 0.2703, 0, "2/3"], ["Ge", "6c", 0.2274, 0.73, 0.0142], ["Si", "3a", 0.7774, 0, "2/3"], ["O", "6c", 0.0523, 0.7101, 0.109], ["O", "6c", 0.0579, 0.1987, 0.0944], ["O", "6c", 0.1476, 0.4494, 0.4339], ["O", "6c", 0.1943, 0.5485, 0.9233]], "relaxed_in": "r²SCAN", "starting_structure": "an ordered model of a disordered alloy, made by putting other elements into a structure from the Materials Project or the Crystallography Open Database and relaxing it with the learned potential PET-OMat"}, "values": {"infrared_active_lines": 53, "strongest_line_cm-1": 884, "its_intensity_km_per_mol": 1625, "total_intensity_km_per_mol": 7998, "highest_polar_longitudinal_frequency_cm-1": 1090, "lines": [{"frequency_cm-1": 59, "symmetry": "A2 (∥ c)", "relative_intensity": 0, "raman_active": false, "kinetic_energy": "Ge 56%, O 40%"}, {"frequency_cm-1": 64, "symmetry": "E (⊥ c)", "relative_intensity": 0, "raman_active": true, "kinetic_energy": "Ge 52%, O 43%"}, {"frequency_cm-1": 98, "symmetry": "A1", "relative_intensity": null, "raman_active": true, "kinetic_energy": "Ge 66%, O 34%"}, {"frequency_cm-1": 102, "symmetry": "E (⊥ c)", "relative_intensity": 0, "raman_active": true, "kinetic_energy": "Ge 47%, O 44%"}, {"frequency_cm-1": 114, "symmetry": "E (⊥ c)", "relative_intensity": 0, "raman_active": true, "kinetic_energy": "O 76%, Ge 21%"}, {"frequency_cm-1": 120, "symmetry": "E (⊥ c)", "relative_intensity": 0, "raman_active": true, "kinetic_energy": "O 82%, Ge 16%"}, {"frequency_cm-1": 122, "symmetry": "A2 (∥ c)", "relative_intensity": 0, "raman_active": false, "kinetic_energy": "O 83%"}, {"frequency_cm-1": 126, "symmetry": "E (⊥ c)", "relative_intensity": 0, "raman_active": true, "kinetic_energy": "O 63%, Ge 34%"}, {"frequency_cm-1": 129, "symmetry": "A2 (∥ c)", "relative_intensity": 0, "raman_active": false, "kinetic_energy": "O 68%, Ge 27%"}, {"frequency_cm-1": 130, "symmetry": "E (⊥ c)", "relative_intensity": 0, "raman_active": true, "kinetic_energy": "O 62%, Ge 35%"}, {"frequency_cm-1": 144, "symmetry": "A1", "relative_intensity": null, "raman_active": true, "kinetic_energy": "O 51%, Ge 42%"}, {"frequency_cm-1": 157, "symmetry": "A2 (∥ c)", "relative_intensity": 0, "raman_active": false, "kinetic_energy": "Ge 67%, O 30%"}, {"frequency_cm-1": 158, "symmetry": "E (⊥ c)", "relative_intensity": 0, "raman_active": true, "kinetic_energy": "Ge 70%, O 29%"}, {"frequency_cm-1": 175, "symmetry": "A1", "relative_intensity": null, "raman_active": true, "kinetic_energy": "Ge 54%, O 46%"}, {"frequency_cm-1": 183, "symmetry": "E (⊥ c)", "relative_intensity": 0, "raman_active": true, "kinetic_energy": "O 55%, Ge 36%"}, {"frequency_cm-1": 192, "symmetry": "A1", "relative_intensity": null, "raman_active": true, "kinetic_energy": "Ge 47%, O 32%, Si 21%"}, {"frequency_cm-1": 220, "symmetry": "E (⊥ c)", "relative_intensity": 5, "raman_active": true, "kinetic_energy": "O 73%, Ge 17%"}, {"frequency_cm-1": 228, "symmetry": "E (⊥ c)", "relative_intensity": 1, "raman_active": true, "kinetic_energy": "O 58%, Ge 41%"}, {"frequency_cm-1": 231, "symmetry": "A2 (∥ c)", "relative_intensity": 1, "raman_active": false, "kinetic_energy": "O 73%, Ge 21%"}, {"frequency_cm-1": 233, "symmetry": "E (⊥ c)", "relative_intensity": 1, "raman_active": true, "kinetic_energy": "O 72%, Ge 28%"}, {"frequency_cm-1": 233, "symmetry": "A1", "relative_intensity": null, "raman_active": true, "kinetic_energy": "O 82%, Ge 17%"}, {"frequency_cm-1": 243, "symmetry": "A2 (∥ c)", "relative_intensity": 6, "raman_active": false, "kinetic_energy": "O 60%, Ge 34%"}, {"frequency_cm-1": 254, "symmetry": "A2 (∥ c)", "relative_intensity": 9, "raman_active": false, "kinetic_energy": "O 67%, Ge 33%"}, {"frequency_cm-1": 258, "symmetry": "E (⊥ c)", "relative_intensity": 5, "raman_active": true, "kinetic_energy": "Ge 57%, O 41%"}, {"frequency_cm-1": 264, "symmetry": "A1", "relative_intensity": null, "raman_active": true, "kinetic_energy": "O 85%"}, {"frequency_cm-1": 273, "symmetry": "A1", "relative_intensity": null, "raman_active": true, "kinetic_energy": "O 73%, Ge 27%"}, {"frequency_cm-1": 276, "symmetry": "E (⊥ c)", "relative_intensity": 12, "raman_active": true, "kinetic_energy": "O 61%, Ge 36%"}, {"frequency_cm-1": 291, "symmetry": "E (⊥ c)", "relative_intensity": 0, "raman_active": true, "kinetic_energy": "O 66%, Ge 30%"}, {"frequency_cm-1": 302, "symmetry": "E (⊥ c)", "relative_intensity": 6, "raman_active": true, "kinetic_energy": "O 69%, Ge 28%"}, {"frequency_cm-1": 315, "symmetry": "A2 (∥ c)", "relative_intensity": 0, "raman_active": false, "kinetic_energy": "O 60%, Ge 39%"}, {"frequency_cm-1": 317, "symmetry": "E (⊥ c)", "relative_intensity": 2, "raman_active": true, "kinetic_energy": "O 81%, Ge 18%"}, {"frequency_cm-1": 329, "symmetry": "A1", "relative_intensity": null, "raman_active": true, "kinetic_energy": "O 64%, Ge 36%"}, {"frequency_cm-1": 363, "symmetry": "A2 (∥ c)", "relative_intensity": 2, "raman_active": false, "kinetic_energy": "O 64%, Ge 21%"}, {"frequency_cm-1": 370, "symmetry": "E (⊥ c)", "relative_intensity": 18, "raman_active": true, "kinetic_energy": "O 71%, Ge 15%"}, {"frequency_cm-1": 376, "symmetry": "A1", "relative_intensity": null, "raman_active": true, "kinetic_energy": "O 88%"}, {"frequency_cm-1": 381, "symmetry": "E (⊥ c)", "relative_intensity": 0, "raman_active": true, "kinetic_energy": "O 81%"}, {"frequency_cm-1": 403, "symmetry": "E (⊥ c)", "relative_intensity": 10, "raman_active": true, "kinetic_energy": "O 71%, Si 18%"}, {"frequency_cm-1": 411, "symmetry": "A2 (∥ c)", "relative_intensity": 6, "raman_active": false, "kinetic_energy": "O 65%, Si 19%, Ge 16%"}, {"frequency_cm-1": 443, "symmetry": "A1", "relative_intensity": null, "raman_active": true, "kinetic_energy": "O 98%"}, {"frequency_cm-1": 467, "symmetry": "E (⊥ c)", "relative_intensity": 0, "raman_active": true, "kinetic_energy": "O 85%"}, {"frequency_cm-1": 472, "symmetry": "A2 (∥ c)", "relative_intensity": 0, "raman_active": false, "kinetic_energy": "O 87%"}, {"frequency_cm-1": 513, "symmetry": "A1", "relative_intensity": null, "raman_active": true, "kinetic_energy": "O 76%, Ge 23%"}, {"frequency_cm-1": 520, "symmetry": "E (⊥ c)", "relative_intensity": 2, "raman_active": true, "kinetic_energy": "O 66%, Ge 32%"}, {"frequency_cm-1": 525, "symmetry": "E (⊥ c)", "relative_intensity": 11, "raman_active": true, "kinetic_energy": "O 66%, Ge 31%"}, {"frequency_cm-1": 541, "symmetry": "A2 (∥ c)", "relative_intensity": 22, "raman_active": false, "kinetic_energy": "O 62%, Ge 36%", "motion": "stretches Ge–O"}, {"frequency_cm-1": 558, "symmetry": "A1", "relative_intensity": null, "raman_active": true, "kinetic_energy": "O 67%, Ge 31%"}, {"frequency_cm-1": 560, "symmetry": "E (⊥ c)", "relative_intensity": 9, "raman_active": true, "kinetic_energy": "O 64%, Ge 34%"}, {"frequency_cm-1": 573, "symmetry": "E (⊥ c)", "relative_intensity": 0, "raman_active": true, "kinetic_energy": "O 60%, Ge 38%"}, {"frequency_cm-1": 626, "symmetry": "A2 (∥ c)", "relative_intensity": 9, "raman_active": false, "kinetic_energy": "O 39%, Si 36%, Ge 24%"}, {"frequency_cm-1": 632, "symmetry": "E (⊥ c)", "relative_intensity": 0, "raman_active": true, "kinetic_energy": "O 47%, Si 34%, Ge 19%"}, {"frequency_cm-1": 655, "symmetry": "E (⊥ c)", "relative_intensity": 2, "raman_active": true, "kinetic_energy": "O 48%, Si 36%, Ge 16%"}, {"frequency_cm-1": 671, "symmetry": "E (⊥ c)", "relative_intensity": 9, "raman_active": true, "kinetic_energy": "O 50%, Si 34%, Ge 16%"}, {"frequency_cm-1": 672, "symmetry": "A2 (∥ c)", "relative_intensity": 2, "raman_active": false, "kinetic_energy": "O 42%, Si 38%, Ge 20%"}, {"frequency_cm-1": 679, "symmetry": "A1", "relative_intensity": null, "raman_active": true, "kinetic_energy": "O 54%, Si 35%"}, {"frequency_cm-1": 852, "symmetry": "E (⊥ c)", "relative_intensity": 40, "raman_active": true, "kinetic_energy": "O 89%", "motion": "stretches Ge–O"}, {"frequency_cm-1": 866, "symmetry": "A2 (∥ c)", "relative_intensity": 24, "raman_active": false, "kinetic_energy": "O 89%", "motion": "stretches Ge–O"}, {"frequency_cm-1": 867, "symmetry": "A1", "relative_intensity": null, "raman_active": true, "kinetic_energy": "O 89%", "motion": "stretches Ge–O"}, {"frequency_cm-1": 884, "symmetry": "E (⊥ c)", "relative_intensity": 100, "raman_active": true, "kinetic_energy": "O 88%", "motion": "stretches Ge–O"}, {"frequency_cm-1": 889, "symmetry": "A2 (∥ c)", "relative_intensity": 41, "raman_active": false, "kinetic_energy": "O 88%", "motion": "stretches Ge–O"}, {"frequency_cm-1": 914, "symmetry": "A1", "relative_intensity": null, "raman_active": true, "kinetic_energy": "O 90%", "motion": "stretches Ge–O"}, {"frequency_cm-1": 918, "symmetry": "E (⊥ c)", "relative_intensity": 3, "raman_active": true, "kinetic_energy": "O 90%", "motion": "stretches Ge–O"}, {"frequency_cm-1": 922, "symmetry": "E (⊥ c)", "relative_intensity": 14, "raman_active": true, "kinetic_energy": "O 89%", "motion": "stretches Ge–O"}, {"frequency_cm-1": 975, "symmetry": "A2 (∥ c)", "relative_intensity": 23, "raman_active": false, "kinetic_energy": "O 71%, Si 27%", "motion": "stretches Si–O"}, {"frequency_cm-1": 1010, "symmetry": "E (⊥ c)", "relative_intensity": 55, "raman_active": true, "kinetic_energy": "O 79%, Si 19%", "motion": "stretches Si–O and Ge–O"}, {"frequency_cm-1": 1020, "symmetry": "E (⊥ c)", "relative_intensity": 0, "raman_active": true, "kinetic_energy": "O 95%", "motion": "stretches Ge–O and Si–O"}, {"frequency_cm-1": 1024, "symmetry": "E (⊥ c)", "relative_intensity": 0, "raman_active": true, "kinetic_energy": "O 79%, Si 20%", "motion": "stretches Si–O and Ge–O"}, {"frequency_cm-1": 1029, "symmetry": "A1", "relative_intensity": null, "raman_active": true, "kinetic_energy": "O 94%", "motion": "stretches Ge–O and Si–O"}, {"frequency_cm-1": 1035, "symmetry": "A2 (∥ c)", "relative_intensity": 28, "raman_active": false, "kinetic_energy": "O 76%, Si 21%", "motion": "stretches Si–O and Ge–O"}, {"frequency_cm-1": 1045, "symmetry": "A1", "relative_intensity": null, "raman_active": true, "kinetic_energy": "O 79%, Si 19%", "motion": "stretches Si–O and Ge–O"}, {"frequency_cm-1": 1061, "symmetry": "E (⊥ c)", "relative_intensity": 13, "raman_active": true, "kinetic_energy": "O 74%, Si 24%", "motion": "stretches Si–O and Ge–O"}]}, "ground_state": {"method": "r²SCAN", "program": "dft", "energy_above_hull_meV_per_atom": 51, "magnetic_order": "none"}, "notes_on_the_results": {"notes": ["The Born charges, as means over directions and each element's atoms, are 3.42 for Ge, 3.47 for Si and −1.72 for O. A line's dipole needn't follow from the mean Born charges, since their principal values run from −2.94 to −1.03 for O."]}, "run_times": {"this_property": ["r²SCAN DFPT Γ-point phonons, permittivity and Born charges with their ground state (36 atoms, 36 k-points, further k-points of its own for the field's response): 3.3 min on 16 vCPUs (AMD EPYC)."]}}